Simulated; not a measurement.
{"formula": "NH6PO4", "space_group": "I-42d", "property": "Seebeck coefficient against doping and temperature", "of": {"carriers": "holes"}, "method": {"name": "Boltzmann equation at a constant relaxation time, on r²SCAN's bands with spin–orbit coupling", "program": "The DFT code and BoltzTraP2 26.3.1", "known_error": "In our only tests with gaps over 1 eV in r²SCAN, on three oxides and TiCoSb, whose gaps reach 2.2 eV, it fell short of all 14 measured coefficients, typically by a third."}, "notes": ["BoltzTraP2 interpolated the bands from 59 k-points that symmetry leaves distinct, and misses further points near the edges by about 2 meV.", "Each mass is that of one parabolic band with as many holes and the same conductivity or Seebeck coefficient.", "The values without an axis are for grains of all orientations side by side.", "While one sign of carrier conducts, the coefficient depends on how the relaxation time changes with energy, and not on its length. The second set of values has scattering in proportion to the density of states, which in doped crystals missed measurements by more, nearly always falling short, and sometimes had the wrong sign.", "Doping only moves the Fermi level in the static crystal's bands, which is crude at 10²¹ per cm³. Phonon drag and polarons are left out, and whether the crystal can be so doped or so heated isn't calculated.", "The remaining notes are on the crystal's structure and ground state.", "The gap in r²SCAN is typically 20 to 30% too narrow, by our tests."], "caution": "Some of these results are doubtful; see the notes after them.", "structure": {"cell": {"a": 7.371, "c": 7.633}, "sites": [["N", "4a", 0, 0, 0], ["H", "8d", 0.3551, 0.25, 0.125], ["H", "16e", 0.0185, 0.6136, 0.3264], ["P", "4b", 0, 0, 0.5], ["O", "16e", 0.0881, 0.6493, 0.8632]], "relaxed_in": "r²SCAN", "starting_structure": "a calculated one from the Materials Project"}, "values": {"net_doping_per_cm3": [1e+18, 1e+19, 1e+20, 1e+21], "seebeck_coefficient_microvolt_per_K": {"300 K": [820, 621, 423, 227], "600 K": [864, 666, 467, 268], "900 K": [888, 690, 492, 292]}, "seebeck_coefficient_with_scattering_by_density_of_states_microvolt_per_K": {"300 K": [770, 572, 375, 191], "600 K": [857, 659, 461, 265], "900 K": [904, 706, 508, 311]}, "seebeck_coefficient_by_axis_microvolt_per_K": {"a": {"300 K": [818, 619, 421, 224], "600 K": [859, 661, 462, 262], "900 K": [886, 688, 489, 290]}, "c": {"300 K": [827, 629, 431, 238], "600 K": [883, 685, 486, 288], "900 K": [898, 700, 502, 302]}}, "conductivity_over_relaxation_time_1e18_per_ohm_m_s": {"300 K": [0.0024, 0.024, 0.24, 2.2], "600 K": [0.0016, 0.016, 0.16, 1.5], "900 K": [0.0012, 0.012, 0.12, 1.2]}, "conductivity_over_relaxation_time_by_axis_1e18_per_ohm_m_s": {"a": {"300 K": [0.003, 0.03, 0.29, 2.8], "600 K": [0.0019, 0.019, 0.19, 1.8], "900 K": [0.0014, 0.014, 0.14, 1.3]}, "c": {"300 K": [0.0013, 0.013, 0.13, 1.2], "600 K": [0.00097, 0.0097, 0.096, 0.94], "900 K": [0.00079, 0.0079, 0.078, 0.77]}}, "fermi_level_below_the_valence_band_top_eV": {"300 K": [-0.19, -0.13, -0.07, -0.01], "600 K": [-0.43, -0.32, -0.2, -0.07], "900 K": [-0.69, -0.51, -0.33, -0.15]}, "conductivity_mass_in_electron_masses": {"300 K": [12, 12, 12, 13], "600 K": [18, 18, 18, 19], "900 K": [24, 24, 24, 24]}, "seebeck_mass_in_electron_masses": {"300 K": [12, 12, 12, 12], "600 K": [8.8, 8.8, 8.8, 8.5], "900 K": [7.1, 7.1, 7.1, 6.9]}, "highest_power_factor_over_relaxation_time_1e10_W_per_m_K2_s": {"300 K": 12, "600 K": 11, "900 K": 9.9}, "doping_at_that_power_factor_per_cm3": {"300 K": 1e+21, "600 K": 1e+21, "900 K": 1e+21}, "seebeck_coefficient_at_that_power_factor_microvolt_per_K": {"300 K": 227, "600 K": 268, "900 K": 292}, "gap_of_these_bands_eV": 6.21}, "ground_state": {"method": "r²SCAN", "program": "dft", "energy_above_hull_meV_per_atom": 6, "magnetic_order": "none"}, "notes_on_the_results": {"notes": ["The holes are so heavy that they may hop rather than move in bands, which the calculation assumes.", "The bands have a gap of 6.21 eV, against a gap of 6.22 eV without spin–orbit coupling.", "Within 0.3 eV of their top, the valence bands have maxima at a point near k = (0.35, 0.35, 0) (4 valleys, in one spin–orbit branch), at the zone-boundary point k = (0.5, 0.5, 0) (2 valleys, in one spin–orbit branch, 0.01 eV lower), at the zone-boundary point k = (0.5, 0.5, 0) (2 valleys, 0.04 eV lower), at Γ (one valley, 0.11 eV lower) and further off at other points. Here k is in the reciprocal axes of the conventional cell. Valleys with a barrier of under 15 meV between them count as one. Where the coupling parts the spins, a valley that is named for a point may lie beside it.", "The highest power factor is sought among the dopings of 10¹⁷ to 10²¹ per cm³ that give the coefficient the carriers' own sign, and leave the Fermi level within 0.5 eV of the gap. At 300, 600 and 900 K it is still rising at one of those limits.", "The remaining notes are on the crystal's structure and ground state.", "The crystal lies 6 meV per atom above another structure of this formula, one from the Materials Project in space group Fdd2, made of separate H₂PO₄ and NH₄ groups."]}, "run_times": {"this_property": ["r²SCAN+SOC single point with band energies, 3 runs (24 atoms, 45 k-points): from 11 s (bands at 16 k-points) to 20 s (bands at 52 k-points) on 16 vCPUs (AMD EPYC), summing to 44 s.", "BoltzTraP2, band interpolation and Boltzmann transport (24 atoms, 18 bands, 59 irreducible k-points): 8 s on 4 vCPUs (AMD EPYC).", "BoltzTraP2, band interpolation and search for valleys (24 atoms, 18 bands, 59 irreducible k-points): 3 s on 4 vCPUs (AMD EPYC).", "Together these used 12 vCPU-minutes."]}}